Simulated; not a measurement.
{"formula": "Ge0.738Ti0.262O2", "space_group": "P4_2/mnm", "property": "random alloy", "of": {"alloy": "Ge1-xTixO2", "x": 0.262}, "method": {"name": "r²SCAN on a special quasirandom cell of 126 atoms, at 0 K and without the entropy of mixing; the gap is HSE06's without spin–orbit coupling, self-consistent on one k-point, plus what a dense mesh adds in the end members, and with degenerate band edges averaged", "program": "The DFT code, and icet 4.0 for the arrangement", "known_error": "In our tests on 25 oxides of early transition metals to which it gave 2 to 4 eV, HSE06 missed the measured gap, mostly an edge of absorption, by 0.4 eV on average, and was usually too wide."}, "notes": ["The distances are means over each shared site's 6 nearest atoms.", "The formation energy is relative to ω-Ti (lower in r²SCAN than its usual form), diamond Ge and O₂ molecules.", "The TiO₂ on the hull lies 14 meV per atom below its usual form, which is in space group P4_2/mnm (COD 9001681).", "Our list of phases has no other structure of this formula, so none was compared."], "caution": "Some of these results are doubtful; see the notes after them.", "values": {"band_gap_eV": 3.55, "band_gap_with_spin_orbit_eV": 3.55, "gap_type": null, "bowing_at_this_x_eV": null, "end_members_gaps_in_this_structure_eV": {"GeO2": 3.74, "TiO2": 3.38}, "mixing_energy_meV_per_atom": 18.4, "interaction_parameter_eV_per_shared_site": 0.285, "formation_energy_eV_per_atom": -2.191, "density_g_per_cm3": 5.66, "volume_Å3_per_atom": 9.6, "volume_above_vegards_law_percent": 0.2, "mean_nearest_neighbour_distances_Å": {"Ge–O": 1.89, "Ti–O": 1.95}}, "structure": {"cell": {"a": 4.458, "c": 2.899}, "sites": [[{"Ge": 0.738, "Ti": 0.262}, "2a", 0, 0, 0], ["O", "4f", 0.3055, 0.3055, 0]], "relaxed_in": "r²SCAN", "starting_structure": "one between the relaxed GeO2 and TiO2, both begun in the structure of GeO2, which is a measured one from the Crystallography Open Database"}, "ground_state": {"method": "r²SCAN", "program": "dft", "energy_above_hull_meV_per_atom": 22}, "notes_on_the_results": {"notes": ["The conduction bottom has only 29% of its weight at Γ, unlike an end member's, so the gap counts as neither direct nor indirect. It may be narrower in a larger cell.", "The bowing has no value, since a band edge is unlike the end members'. Taken as they stand, the gaps would give 0.49 eV.", "By a learned potential, TiO2 would distort in this structure and gain 1 meV per atom. Its energy and volume leave that out, while the alloy's cell was free to distort, so the mixing energy may be too low, and the departure from Vegard's law may be the distortion's.", "Among measured and predicted phases the hull is of GeO2 (P4_2/mnm) and TiO2 (I4_1/amd), and lies 4 meV per atom below the end members in this structure, from which the mixing energy is taken.", "The structure is the supercell's average, in GeO2's symmetry, and the atoms lie up to 0.09 Å from its sites. A learned potential took the relaxation's first steps, and DFT finished it."]}, "run_times": {"this_property": ["r²SCAN single point, 7 runs (6 atoms): from 2 s (576 k-points) to 11 s (175 k-points, spin-polarised) on 4 vCPUs, summing to 41 s.", "r²SCAN relaxation, 4 runs (6 atoms): from 3 s (90 k-points, 2 steps) to 16 s (72 k-points, 7 steps) on 4 vCPUs (AMD EPYC), summing to 30 s.", "r²SCAN relaxation (126 atoms, 2×2×2 k-mesh, 8 steps): 15 min on 16 vCPUs (AMD EPYC).", "r²SCAN single point with band energies, 6 runs (6 atoms): from 1 s (160 k-points, bands at 3 k-points) to 5 s (160 k-points, bands at 118 k-points) on 4 vCPUs, summing to 19 s.", "r²SCAN single point with band energies (126 atoms, 1 k-point, bands at 1 k-point): 51 s on 16 vCPUs (AMD EPYC).", "The learned potential PET-MAD, first guess at the structure, which DFT may not use (6 atoms): 14 s on 4 vCPUs (Intel Xeon).", "The learned potential PET-MAD, relaxations of the shaken end members, with the choice of their supercell (126 atoms): 78 s on 4 vCPUs (Intel Xeon).", "HSE06 single point with band energies, 4 runs (6 atoms, bands at 4 k-points): from 18 s (200 k-points) to 26 s (21 k-points) on 16 vCPUs, summing to 87 s.", "icet and the learned potential PET-MAD, search for a special quasirandom structure, and its relaxation to start DFT from (126 atoms): 65 s on 4 vCPUs (Intel Xeon).", "r²SCAN+SOC single point with band energies, 2 runs (6 atoms, 21 k-points, bands at 4 k-points): 7 to 9 s each on 4 vCPUs (AMD EPYC).", "HSE06 single point with unfolded bands (126 atoms, 1 k-point, bands at 1 k-point): 14 min on 16 vCPUs (AMD EPYC).", "Together these used 8.7 vCPU-hours.", "Its runs, timed or not, include those on its pure end members."]}}